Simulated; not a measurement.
{"property": "core-level binding energies and their shifts (XPS)", "surface": "bare Co(0001)", "species": "GaMe3 (trimethylgallium), after a reaction on the surface. It is split into CH3Ga (bonded to the surface's Co) and 2 × CH3 (bonded to the surface's Co). Within the adsorbate 2 Ga–C bonds opened.", "structure_from": "r²SCAN+rVV10 in our DFT code relaxed it, after a search with a learned potential. That search was for the whole adsorbate and met this product on the way, so other products may lie lower, and the barrier to it wasn't calculated. In that functional it lies at -2.81 eV from the clean slab and the free adsorbate.", "series": ["Core levels of the products of the adsorption of compounds of Ga on bare Co(0001), changing the ligands", "Core levels of the products of the adsorption of the compounds MMe3 on bare Co(0001), changing the central atom M", "Core levels of the products of the adsorption of GaMe3 on the close-packed faces of bare metals, changing the metal", "Core levels of the products of the adsorption of GaMe3 on the metals, nitrides and oxides that meet in selective deposition, changing the surface"], "slab": "The slab was cut from the bulk crystal, with 4 atomic layers. The lowest 2 are held at the bulk's places. Here its cell has 64 Co, Ga, 3 C and 9 H in all, on 0.84 nm², which makes 1.19 of the added species per nm².", "definition": "A binding energy is the energy that takes one electron out of that atom's core shell, with the other electrons relaxed and the nuclei held, as in the main line of an X-ray photoelectron spectrum (XPS). It counts from the Fermi level. For a shift from a gas, the clean face's work function is added. A shift is this line less the other, so that a positive one is a higher binding energy. Its initial-state part is the change in the depth of the shell's Kohn–Sham level without a hole, and its final-state part is the rest, which is negative where the hole is better screened. Satellites, multiplets and vibrations are left out.", "method": "Plane-wave PAW DFT in VASP 6.6.1, in r²SCAN, RPBE and PBEsol, all on that one structure, with a cutoff of 450 eV, real-space projectors, Gaussian smearing of 0.15 eV, a shifted 3×3 mesh, and the Coulomb kernel cut off across the vacuum. The PAW files are Co, Ga_d, C and H. Each energy is the difference of two self-consistent total energies, with and without the hole (ΔSCF). The hole is spherical and has no spin, and the rest of the core is frozen. The runs are spin-polarised, with a free moment. The electron goes to the Fermi level. Our own classical correction, for a charge and its mirror image with the calculated dipole, takes out the repulsion of the hole's periodic images. Charges are Bader's, from critic2, and count the hole's own. They're only a rough guide to a shift, since a hole makes its atom's basin swell, and the border between two atoms of one element moves easily. So a species' gain of Bader electrons overstates what the hole draws from the slab, most of all where its atom is bonded to the surface. A bond here is a distance within about 0.4 Å of the sum of two covalent radii.", "scale": "The calculation gives only differences, so each functional is made to match one measured line of each element, which no shift depends on: Ga 2p3/2 at 1116.4 eV from the Fermi level in gallium (as given by the X-Ray Data Booklet); C 1s at 290.84 eV in CH4 gas (as given by Wang and Chong, 2025); Co 2p3/2 at 778.06 eV from the Fermi level in CoTe₂ (as given by Shelke et al., 2025).", "known_errors": "Our lab check was on faces of metals, clean and with atoms or small molecules. r²SCAN missed 19 measured shifts of the substrate's own top atoms by 0.07 eV on average, or 20% of their mean size (RPBE by 0.06 eV and PBEsol by 0.06 eV), and by 0.1 at most, and had the right sign in 15 of the 15 of 0.2 eV or more. It missed 34 binding energies by 0.20 eV on average, or 0.05% (RPBE by 0.26 eV and PBEsol by 0.27 eV), and by 0.7 at most. In a change of those from one species or surface to another it missed by 0.29 eV, or 23% of the changes' mean size. That met our own marks. It had no case like this one, with such a species on this sort of substrate, so these values' errors may be larger. The scale of Ga and Co is set in a metallic crystal, and carries over to other materials less well. On such scales r²SCAN's binding energies of gases were off from measurements by -0.1 to +0.1 eV for Sn, -1.2 to -0.3 eV for Ti, -1.1 to -0.3 eV for Cr, +0.3 to +0.4 eV for Fe and +0.2 to +0.9 eV for Co (at most 0.3%), and no other element was tested. A distance between such a line and another element's has that error too, and shifts between like compounds should be surer. On the molecules by which we chose the PAW files, r²SCAN's shifts differed on average from those of all-electron PySCF, whose whole core relaxes, by 0.04 eV for Ga (2%; 4 molecules; 0.29 eV in the final-state part alone), 0.05 eV for C (1%; 10 molecules; 0.03 eV in the final-state part alone) and 0.04 eV for Co (5%; 2 molecules; 0.17 eV in the final-state part alone). In tests on Al, Cu or Ru, a line moved by 0.02 eV on average and 0.07 at most with the holes twice as far apart, at the same coverage (6 holes, in PBEsol); by 0.01 eV on average and 0.02 at most with a finer k-mesh (6 holes, in PBEsol); by 0.04 eV on average and 0.14 at most with a cutoff of 600 eV and exact projectors (6 holes, in r²SCAN). At the top of a tall species the holes' distance moved one by 0.11 eV. No thicker slab of a metal was tested. No shift of a surface species from a free molecule was checked against measurements, and such a one also has the error of the face's vacuum level. The lines are for this coverage, and include the field of the species in the other cells. In three PBEsol tests outside metals, a quarter of the coverage moved a line by 0.14 to 0.37 eV, or 14 to 27% of the species' change to the vacuum level. A line also depends on its structure: bonds 0.02 Å shorter moved one molecule's Hf 4f by 0.22 eV.", "substrate": {"about": "Its own lines are of a hole in a supercell of 36 atoms of the bulk crystal, at the slab's calculated lattice. The scales' crystals have lattices of their own, so even a pure metal's line can differ a little from the one that sets its scale.", "binding_energy_eV": {"Co 2p3/2": {"r²SCAN": 778.42, "RPBE": 778.29, "PBEsol": 778.35}}, "clean_face's_work_function_eV": {"r²SCAN": 5.01, "RPBE": 4.78, "PBEsol": 5.1}, "work_function_with_the_species_in_r²SCAN_eV": 3.91}, "lines": [{"line": "Ga 2p3/2", "atom": "Ga1", "which_is": "Ga in CH3Ga, bonded to C, and to 3 Co of the surface", "atoms_like_it_with_itself": 1, "bond_lengths_ang": {"C": [1.95], "surface Co": [2.41, 2.41, 2.41]}, "height_over_the_clean_face's_outermost_heavy_atom_ang": 1.9, "binding_energy_eV": {"r²SCAN": 1116.37, "RPBE": 1116.31, "PBEsol": 1116.29}, "shifts": [{"from": "free GaMe3's Ga bonded to 3 C", "eV": {"r²SCAN": -1.77, "RPBE": -1.92, "PBEsol": -1.68}, "initial-state_part_in_r²SCAN_eV": 1.63, "final-state_part_in_r²SCAN_eV": -3.4}], "in_r²SCAN": {"bader_charge_without_and_with_the_hole_e": [0.58, 0.39], "species'_gain_of_bader_electrons_with_the_hole": 1.15, "correction_for_the_hole's_images_already_included_eV": 0.0}}, {"line": "C 1s", "atom": "C2", "which_is": "C in CH3, bonded to 3 H, and to 3 Co of the surface", "atoms_like_it_with_itself": 2, "bond_lengths_ang": {"H": [1.11, 1.11, 1.11], "surface Co": [2.16, 2.17, 2.17]}, "height_over_the_clean_face's_outermost_heavy_atom_ang": 1.7, "binding_energy_eV": {"r²SCAN": 283.86, "RPBE": 283.95, "PBEsol": 284.0}, "shifts": [{"from": "free GaMe3's C bonded to 3 H and Ga", "eV": {"r²SCAN": -0.7, "RPBE": -0.83, "PBEsol": -0.58}, "initial-state_part_in_r²SCAN_eV": 2.33, "final-state_part_in_r²SCAN_eV": -3.03}], "in_r²SCAN": {"bader_charge_without_and_with_the_hole_e": [-0.47, -1.24], "species'_gain_of_bader_electrons_with_the_hole": 0.67, "correction_for_the_hole's_images_already_included_eV": -0.01}}, {"line": "C 1s", "atom": "C3", "which_is": "C in CH3Ga, bonded to 3 H and Ga", "atoms_like_it_with_itself": 1, "bond_lengths_ang": {"H": [1.09, 1.09, 1.09], "Ga": [1.95]}, "height_over_the_clean_face's_outermost_heavy_atom_ang": 3.9, "doubt": "With a hole in every cell the work function is under 2 eV, so the species probably draws too many electrons. In one such test, putting the holes twice as far apart cut those by 30%, and the line by 0.11 eV.", "binding_energy_eV": {"r²SCAN": 283.96, "RPBE": 284.01, "PBEsol": 284.01}, "shifts": [{"from": "free GaMe3's C bonded to 3 H and Ga", "eV": {"r²SCAN": -0.6, "RPBE": -0.77, "PBEsol": -0.57}, "initial-state_part_in_r²SCAN_eV": 1.54, "final-state_part_in_r²SCAN_eV": -2.14}], "in_r²SCAN": {"bader_charge_without_and_with_the_hole_e": [-0.47, -1.18], "species'_gain_of_bader_electrons_with_the_hole": 0.89, "correction_for_the_hole's_images_already_included_eV": -0.19}}, {"line": "Co 2p3/2", "atom": "Co4", "which_is": "surface Co bonded to 9 Co, and to C of the species", "atoms_like_it_with_itself": 6, "bond_lengths_ang": {"Co": "2.42 to 2.51", "species C": [2.17]}, "height_over_the_clean_face's_outermost_heavy_atom_ang": 0.0, "doubt": "The atom has a moment, so its measured line is split by the hole's spin, and this is only about the mean of those parts.", "binding_energy_eV": {"r²SCAN": 778.36, "RPBE": 778.15, "PBEsol": 778.2}, "shifts": [{"from": "the substrate's own line", "eV": {"r²SCAN": -0.05, "RPBE": -0.14, "PBEsol": -0.15}, "initial-state_part_in_r²SCAN_eV": -0.08, "final-state_part_in_r²SCAN_eV": 0.03}], "in_r²SCAN": {"bader_charge_without_and_with_the_hole_e": [0.12, -0.01], "moment_without_and_with_the_hole_muB": [1.82, 0.47], "correction_for_the_hole's_images_already_included_eV": 0.0}}, {"line": "Co 2p3/2", "atom": "Co5", "which_is": "surface Co bonded to 9 Co, and to Ga of the species", "atoms_like_it_with_itself": 3, "bond_lengths_ang": {"Co": "2.40 to 2.51", "species Ga": [2.41]}, "height_over_the_clean_face's_outermost_heavy_atom_ang": 0.0, "doubt": "The atom has a moment, so its measured line is split by the hole's spin, and this is only about the mean of those parts.", "binding_energy_eV": {"r²SCAN": 778.36, "RPBE": 778.16, "PBEsol": 778.2}, "shifts": [{"from": "the substrate's own line", "eV": {"r²SCAN": -0.06, "RPBE": -0.14, "PBEsol": -0.16}, "initial-state_part_in_r²SCAN_eV": -0.1, "final-state_part_in_r²SCAN_eV": 0.04}], "in_r²SCAN": {"bader_charge_without_and_with_the_hole_e": [-0.13, -0.2], "moment_without_and_with_the_hole_muB": [1.7, 0.38], "correction_for_the_hole's_images_already_included_eV": 0.0}}], "agreement_of_the_functionals": {"shifts_whose_sign_they_agree_on": 3, "shifts_whose_sign_they_disagree_on": 0, "other_shifts_within_0.1_eV_of_zero_in_one_or_more": 2, "their_mean_span": "0.18 eV, or 28% of the shifts' mean size"}, "clean_face's_top_atoms'_binding_energies_in_r²SCAN_eV": ["Co bonded to 9 Co, 0.0 Å deep: 778.28", "Co bonded to 12 Co, 1.9 Å deep: 778.47"], "structure": {"about": "In Å, with z along the outward normal. The atoms with lines are numbered, and the rest of the species and the slab's nearest atoms follow.", "cell_ang": [[9.853, 0.0, 0.0], [-4.927, 8.533, 0.0], [0.0, 0.0, 21.0]], "atoms": ["Ga1 0.00 0.00 0.00", "C2 -1.23 -4.98 -0.27", "C3 0.00 0.00 1.95", "Co4 -6.18 -3.56 -1.90", "Co5 1.25 0.73 -1.92", "C -4.93 -2.84 -0.28", "H -4.04 -3.35 0.16", "H -5.81 -3.35 0.15", "H -4.93 -1.82 0.15", "H -0.92 0.45 2.32", "H 0.86 0.57 2.32", "H 0.08 -1.02 2.32", "H -1.22 -3.96 0.16", "H -2.11 -5.50 0.16", "H -0.34 -5.49 0.15", "Co 0.01 -5.69 -1.89", "Co -4.93 -1.40 -1.90", "Co -1.23 -3.54 -1.90", "Co -2.48 -5.69 -1.90", "Co -3.72 -3.54 -1.91", "Co 2.45 1.44 -3.88", "Co -0.01 -1.44 -1.93", "Co -1.26 0.73 -1.92", "Co -6.17 -4.96 -3.87", "Co 0.00 2.81 -1.96", "Co 2.42 -1.39 -1.95", "Co -7.39 -2.84 -3.87", "Co 1.22 -0.70 -3.88", "Co -0.01 1.43 -3.88", "Co -4.93 -2.84 -3.86", "Co -8.61 -3.53 -1.98", "Co 3.69 0.69 -1.98", "Co -7.39 -5.69 -1.97", "Co -2.43 -1.40 -1.96", "Co 1.23 3.57 -3.86", "Co 3.69 -0.71 -3.87", "Co -8.64 -4.97 -3.87", "Co -1.24 -0.70 -3.88", "Co -3.70 0.72 -1.97"]}, "run_times": ["the ground state of a slab in VASP, in PBEsol and then RPBE and then r²SCAN (77 atoms): 3,861 s on 16 vCPUs (AMD EPYC).", "a core hole of a slab in VASP, in PBEsol and then RPBE and then r²SCAN, 5 runs (77 atoms): 3,597 to 8,607 s each on 16 vCPUs (AMD EPYC, Intel Xeon)."]}